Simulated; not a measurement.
{"formula": "Pt9Cu2Au", "space_group": "P4/mmm", "property": "orbital make-up of the electronic states", "method": {"name": "r²SCAN, with Löwdin's projections of the states", "program": "our DFT code", "known_error": "In our tests on 61 crystals, our DFT code and VASP agreed within 0.05 eV on a centre and 1 point on a share nine times in ten, but another choice of orbitals often changes a share by 10 to 60% of itself, and typically moves a centre by 0.1 eV, or by 0.3 for an early metal's d and 0.7 for a metal's p."}, "notes": ["Our DFT code projects the states on free atoms' orbitals, made orthogonal by Löwdin's method, and our own script averages over energy, so counts and shares are approximate.", "A shell's centre is the mean energy of the middle 80% of its filled states, over all its element's atoms, and its marks are the means around their 10% and 90% points. Its count includes its share of the bonds, so a formally empty shell has one too.", "Energies are from the Fermi level, and states are counted down to −12 eV. A shell may have gaps between its marks, so its centre is a mean and needn't be a level. Weight in a distant band can pull a mark far out, and the centre too.", "Densities of states are of both spins, and are converged to about 5%, except beside narrow peaks and in dips. Those at the Fermi level are averaged over about 0.1 eV, so beside a steep edge they take in its tail.", "The rest of the states lies in shells that aren't named, such as most elements' outer s, or in no orbital, as between the atoms. Most metals' empty p shells aren't projected on, so their neighbours' counts and shares take in part of that weight.", "These states are calculated without spin–orbit coupling, which would split Au 5d and Pt 5d."], "structure": {"cell": {"a": 3.903, "c": 11.719}, "sites": [["Pt", "1a", 0, 0, 0], ["Pt", "2e", 0, 0.5, 0.5], ["Pt", "2g", 0, 0, 0.338], ["Pt", "4i", 0, 0.5, 0.1759], ["Cu", "2h", 0.5, 0.5, 0.3367], ["Au", "1c", 0.5, 0.5, 0]], "relaxed_in": "r²SCAN", "starting_structure": "a calculated one from the Alexandria database"}, "values": {"filled_shells": {"Pt 5d": {"electrons_per_atom": 9.0, "centre_eV": -3.3, "lower_mark_eV": -6.0, "upper_mark_eV": -0.7}, "Cu 3d": {"electrons_per_atom": 9.7, "centre_eV": -2.25, "lower_mark_eV": -4.1, "upper_mark_eV": -0.8}, "Au 5d": {"electrons_per_atom": 9.6, "centre_eV": -4.51, "lower_mark_eV": -6.5, "upper_mark_eV": -1.4}}, "states_at_the_fermi_level_per_eV_per_atom": 0.77, "mean_states_per_eV_per_atom_in_ranges_from_the_fermi_level": {"−1.5 to 0 eV": 1.39, "−0.3 to 0 eV": 0.79, "0 to 0.3 eV": 0.79, "0 to 1.5 eV": 0.47}, "shares_at_the_fermi_level_percent": {"Pt 5d": 81, "Cu 3d": 5, "Au 5d": 2, "the rest": 12}, "states_at_the_fermi_level_per_eV_per_atom_of_its_element": {"Pt 5d": 0.83, "Cu 3d": 0.24, "Au 5d": 0.19}}, "ground_state": {"method": "r²SCAN", "program": "our DFT code", "energy_above_hull_meV_per_atom": 25, "magnetic_order": "none"}, "notes_on_the_results": {"notes": ["Within 1.5 eV of the Fermi level the density of states, per eV and atom and averaged over about 0.1 eV, is highest (2.30) at −0.80 eV. It stays above half of that from −1.38 to −0.48 eV. Within 1.5 eV of the Fermi level it is lowest (0.16) at the upper end of that range."]}, "run_times": {"this_property": ["Our DFT code, r²SCAN single point with density of states (12 atoms, 243 k-points, 1,734-point k-mesh for the density of states): 45 s on 16 vCPUs (Intel Xeon)."]}}